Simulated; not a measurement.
{"formula": "Cs2KAs", "space_group": "P6_3/mmc", "property": "band gap", "method": {"name": "HSE06, without phonons or spin–orbit coupling, but for the values that name the coupling", "program": "dft", "known_error": "In our tests on 27 semiconductors to which it gave under 1 eV, HSE06 missed the measured gap by 0.2 eV on average."}, "structure": {"cell": {"a": 5.879, "c": 11.448}, "sites": [["Cs", "4f", "1/3", "2/3", 0.5843], ["K", "2b", 0, 0, 0.25], ["As", "2c", "1/3", "2/3", 0.25]], "relaxed_in": "r²SCAN+rVV10", "starting_structure": "a calculated one, made by putting other elements into a structure from the Materials Project or the Crystallography Open Database and relaxing it with the learned potential PET-OMat"}, "values": {"band_gap_eV": 0.68, "gap_type": "indirect", "valence_top_at": "M", "conduction_bottom_at": "Γ", "least_direct_gap_eV": 0.88, "least_direct_gap_at": "Γ", "band_gap_with_spin_orbit_eV": 0.67}, "ground_state": {"method": "r²SCAN+rVV10", "program": "dft", "energy_above_hull_meV_per_atom": 0, "band_gap_eV": 0.38, "magnetic_order": "none"}, "notes_on_the_results": {"notes": ["The gap with spin–orbit coupling is HSE06's, less the 0.01 eV that the coupling takes from the gap in r²SCAN on this structure."]}, "run_times": {"this_property": ["HSE06 single point with band energies (8 atoms, 75 k-points, bands at 6 k-points): 61 s on 16 vCPUs (Intel Xeon).", "r²SCAN single point, 2 runs (8 atoms): 7 s (32 k-points) and 17 s (196 k-points) on 4 vCPUs (Intel Xeon).", "r²SCAN single point with band energies, 3 runs (8 atoms, 81 k-points): from 13 s (bands at 10 k-points) to 25 s (bands at 57 k-points) on 4 vCPUs (Intel Xeon), summing to 53 s.", "r²SCAN+SOC single point with band energies (8 atoms, 75 k-points, with a search for the band edges over many further k-points): 16 s on 16 vCPUs (Intel Xeon).", "Together these used 26 vCPU-minutes.", "Of these, the runs added for a study of the band edges with spin–orbit coupling (methods run: r²SCAN, r²SCAN+SOC) used 9.4 vCPU-minutes.", "A calculation may also rest on runs that weren't added for it."]}}